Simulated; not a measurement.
{"formula": "Sc2Rh2Ga3Al", "space_group": "Cm", "property": "relaxed structure and formation energy", "method": {"name": "r²SCAN", "program": "dft", "known_error": "On alloys and other crystals with few anions or none in our tests, it missed measured formation enthalpies by 0.05 eV per atom and volumes by 1.5% on average. Its competing phases and elements may have used any of our builds. Put on one zero, their energies agreed within 0.13 meV per atom in nine of ten, but about one magnetic run in fifty ended in another state."}, "notes": ["A learned potential took the relaxation's first steps, and DFT finished it. No distortion of lower symmetry was looked for, except any that an order of spins or orbitals brings, so the crystal may be unstable against one.", "The hull is built from a list of measured and predicted phases of these elements, in the same method. Most of those were relaxed by a learned potential and then loosely by DFT, which in a few left the potential's cell as it was.", "In our tests the cohesive energies of 22 transition metals missed by 0.4 eV per atom on average, and a compound carries its elements' errors in proportion.", "The states at the Fermi level are averaged over about 0.1 eV.", "A label such as Sc1 counts that element's sites, in the structure's order.", "The formation energy is relative to hcp Sc (ferromagnetic in r²SCAN, unlike the real metal; the moments lower that metal by about 40 meV per Sc atom), fcc Rh, α-Ga and fcc Al.", "Our list of phases has no other structure of this formula, so none was compared."], "values": {"formation_energy_eV_per_atom": -0.826, "energy_above_hull_meV_per_atom": 103, "cohesive_energy_eV_per_atom": 4.71, "band_gap_eV": 0.0, "states_at_fermi_level_per_eV_per_atom": 0.59, "unenhanced_sommerfeld_coefficient_mJ_per_K2_per_mol_of_atoms": 1.4, "density_g_per_cm3": 6.64, "volume_Å3_per_atom": 16.62, "magnetic_order": "none", "dimensions_of_bonding": 3, "is_polar": true, "nearest_neighbours_Å": {"Rh–Al": 2.49, "Rh–Ga": 2.52, "Sc–Rh": 2.67}, "neighbours": {"Sc1": "3 Rh (1 at 2.67 and 2 at 2.98 Å), 7 Ga at 2.94 to 3.18 Å, 3 Al (1 at 3.00 and 2 at 3.23 Å) and 2 Sc at 3.61 and 3.65 Å [2 more Rh at 3.51 to 3.57 Å]", "Sc2": "3 Rh (1 at 2.72 and 2 at 2.94 Å), 8 Ga at 2.92 to 3.21 Å, 2 Al at 2.99 Å and 2 Sc at 3.61 and 3.65 Å [2 more Rh at 3.49 to 3.56 Å]", "Rh1": "4 Ga (1 at 2.53, 1 at 2.54 and 2 at 2.56 Å), 2 Al at 2.54 Å and 3 Sc (1 at 2.67 and 2 at 2.98 Å)", "Rh2": "1 Al at 2.49 Å, 5 Ga (1 at 2.52, 2 at 2.55 and 2 at 2.58 Å) and 3 Sc (1 at 2.72 and 2 at 2.94 Å)", "Ga1": "3 Rh (1 at 2.54 and 2 at 2.55 Å), 2 Ga at 2.64 Å and 5 Sc (2 at 2.94, 1 at 3.03 and 2 at 3.19 Å) [2 more Ga at 3.14 Å]", "Ga2": "3 Rh (1 at 2.53 and 2 at 2.58 Å), 1 Ga at 2.64 Å, 3 Al (1 at 2.74 and 2 at 3.07 Å) and 5 Sc (2 at 2.95, 1 at 3.07 and 2 at 3.21 Å)", "Ga3": "3 Rh (1 at 2.52 and 2 at 2.56 Å), 1 Al at 2.63 Å, 1 Ga at 2.64 Å and 5 Sc (2 at 2.92, 1 at 3.08 and 2 at 3.18 Å) [2 more Ga at 3.14 Å]", "Al": "3 Rh (1 at 2.49 and 2 at 2.54 Å), 4 Ga (1 at 2.63, 1 at 2.74 and 2 at 3.07 Å) and 5 Sc (2 at 2.99, 1 at 3.00 and 2 at 3.23 Å)"}, "lowest_mixture_of_other_formulas": [{"formula": "Sc3RhGa5", "space_group": "P-62m", "share_of_atoms": 0.643, "formation_energy_eV_per_atom": -0.812, "structure_is_by_analogy": true}, {"formula": "RhAl", "space_group": "Pm-3m", "share_of_atoms": 0.214, "formation_energy_eV_per_atom": -1.167, "structure_is_from": "the Materials Project"}, {"formula": "ScRh2Al", "space_group": "Fm-3m", "share_of_atoms": 0.071, "formation_energy_eV_per_atom": -1.161, "structure_is_from": "the Materials Project"}, {"formula": "ScRh2Ga", "space_group": "Fm-3m", "share_of_atoms": 0.071, "formation_energy_eV_per_atom": -1.038, "structure_is_from": "the Materials Project"}], "energy_above_that_mixture_meV_per_atom": 103}, "structure": {"cell": {"a": 9.573, "b": 4.187, "c": 6.635, "beta": 90.34}, "sites": [["Sc", "2a", 0, 0, 0], ["Sc", "2a", 0.1544, 0, 0.505], ["Rh", "2a", 0.2788, 0, 0.0001], ["Rh", "2a", 0.8704, 0, 0.5035], ["Ga", "2a", 0.442, 0, 0.6988], ["Ga", "2a", 0.442, 0, 0.3012], ["Ga", "2a", 0.7086, 0, 0.8015], ["Al", "2a", 0.7184, 0, 0.1975]], "relaxed_in": "r²SCAN", "before_relaxation": {"source": "a calculated one from the Open Quantum Materials Database", "space_group": "Cm", "cell": {"a": 9.649, "b": 4.221, "c": 6.652, "beta": 90.35}, "sites": [["Sc", "2a", 0, 0, 0], ["Sc", "2a", 0.1577, 0, 0.5032], ["Rh", "2a", 0.2799, 0, 0.0009], ["Rh", "2a", 0.8724, 0, 0.5015], ["Ga", "2a", 0.4443, 0, 0.6994], ["Ga", "2a", 0.4466, 0, 0.3002], ["Ga", "2a", 0.709, 0, 0.8002], ["Al", "2a", 0.7175, 0, 0.1971]]}}, "notes_on_the_results": {"notes": ["No lower state came from starting with parallel or opposed spins."]}, "run_times": {"relaxation_and_ground_state": ["The learned potential PET-MAD, first guess at the structure, which DFT may not use (8 atoms): 10 s on 4 vCPUs (Intel Xeon).", "r²SCAN single point, 8 runs (8 atoms): from 18 s (240 k-points, light settings) to 54 s (240 k-points, spin-polarised, light settings) on 4 vCPUs (Intel Xeon), summing to 4.1 min.", "r²SCAN single point, 5 runs: from 19 s to 51 s (both of those: 16 atoms, 144 k-points, spin-polarised, light settings) on 16 vCPUs (Intel Xeon), summing to 2.6 min.", "r²SCAN relaxation (8 atoms, 288 k-points, 5 steps): 27 s on 16 vCPUs (Intel Xeon).", "r²SCAN single point with band energies (8 atoms, 320 k-points, bands at 424 k-points): 21 s on 16 vCPUs (Intel Xeon).", "Together these used 71 vCPU-minutes."]}}